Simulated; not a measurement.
{"formula": "UAl3C3", "space_group": "P6_3/mmc", "property": "optical response and colour of a metal", "method": {"name": "r²SCAN", "program": "dft", "known_error": "In our tests on 21 metals, its reflectance near 633 nm missed the measured one by 4 percentage points in the median, but by 19 to 28 in copper, TiN and AuAl₂, and in an earlier test by 38 in VN."}, "notes": ["The spectrum is that of independent particles, without local fields or spin–orbit coupling. The free electrons' damping isn't calculated, but taken as 0.1 eV. The transitions between bands are smeared by 0.1 eV, and their lifetimes, which would smooth peaks and dips, are left out.", "A reflectance is a flat surface's at normal incidence, and the colour is that of its mirror reflection in daylight. They and ε are means over polarisations. The film is free-standing and has that mean ε, and the sunlight is AM1.5G. The sphere is far smaller than the wavelength, and a value for a range is a mean over photon energy. The dip is the lowest clear local minimum from 390 to 750 nm, and its place is only rough.", "These are the figures of the magnetic order that is given, and can change much with that order. The plasma energy and colour can be far off if the moments are false. Correlation, which makes the electrons of a narrow f band heavier, is left out, so the real plasma energies are probably lower. r²SCAN misplaces the f levels of uranium, so the transitions from or to them are unreliable.", "The lowest plasmon is taken as the first energy at which ε₁ rises through zero with an ε₂ under 2, or under 5 if that zero is sharp. The strongest peak of energy loss can lie far higher. Over 8 eV ε₁ often grazes zero, so the plasmon can be many eV wide, and another zero could have counted. Its energy hasn't been tested against measurement.", "The remaining notes are on the crystal's structure and ground state.", "A partly filled 5f shell has several states in r²SCAN, and a calculation can end in one that is up to 0.1 eV per atom above the lowest, with another gap and another ranking of the magnetic orders. In our tests, r²SCAN's volumes for metals with moments on uranium ran from 4% too small to 7% too large. In our tests against measurement, r²SCAN bound uranium's carbides too weakly, by 0.05 to 0.3 eV per atom, and most where they have least carbon.", "DFT can miss strong correlation in the 5f bands of uranium, so the real states at the Fermi level may be quite different.", "r²SCAN can give a metal moments that are too large, or that the real one lacks, and can choose the wrong order."], "caution": "The crystal's structure or ground state is in some doubt; see the notes after the results.", "structure": {"cell": {"a": 3.394, "c": 17.573}, "sites": [["U", "2a", 0, 0, 0], ["Al", "2c", "1/3", "2/3", 0.25], ["Al", "4f", "1/3", "2/3", 0.6359], ["C", "2d", "1/3", "2/3", 0.75], ["C", "4f", "1/3", "2/3", 0.0967]], "relaxed_in": "r²SCAN", "starting_structure": "a calculated one from the Materials Project"}, "values": {"unscreened_plasma_energy_of_free_electrons_eV": 2.3, "least_unscreened_plasma_energy_over_polarisations_eV": 0.17, "polarisation_of_plasmon_and_onset": "across c", "lowest_plasmon_eV": 17.95, "interband_onset_eV": null, "reflectance_percent": {"450 nm": 33, "550 nm": 38, "633 nm": 34, "650 nm": 33}, "permittivity_at_633_nm": {"ε1": 10, "ε2": 7.4}, "dip_in_reflectance": {"wavelength_nm": 490, "reflectance_percent": 31}, "interband_ε2": {"0.5 eV": 3.0, "0.75 eV": 8.5, "1 eV": 8.2, "1.25 eV": 5.3, "1.5 eV": 6.4, "2 eV": 8.1, "3 eV": 7.0, "5 eV": 8.0}, "colour_CIELAB": {"L*": 66, "a*": -2, "b*": 5, "C*": 5}, "sunlight_absorbed_by_an_opaque_piece_percent": 65, "daylight_through_a_10_nm_film_percent": 41, "width_of_hyperbolic_range_eV": 0.21, "absorption_of_a_small_sphere_in_water_um2_per_um3": {"400 to 700 nm": 11, "700 to 1350 nm": 4.8}, "mean_interband_ε2_from_800_to_2500_nm": 6.6}, "ground_state": {"method": "r²SCAN", "program": "dft", "energy_above_hull_meV_per_atom": 0, "magnetic_order": "antiferromagnetic", "kind_of_order_is_decided_in_this_method": false}, "notes_on_the_results": {"notes": ["The free electrons' plasma energy is 2.30 eV (2.8 across c and 0.2 along c). The plasmon is given for light polarised across c, where the crystal conducts best. That polarisation's ε₁ first rises through zero at 0.61 eV, but with an ε₂ of 8.8 that is too damped to count as a plasmon. The lowest zero that is sharp, or has little loss, is the plasmon at 17.95 eV.", "Up to 8 eV, the mean ε₂ of the transitions between bands has 5 peaks, of which the lowest in energy and the most prominent are 9.2 at 0.9 eV, 11 at 1.7 eV, 11 at 2.2 eV and 9.5 at 4.3 eV. For light polarised across c, the ε₂ of the transitions between bands is already over 1 at 0.3 eV, the lowest energy that is looked at, so no onset is given. A clear window, in which it stays under 1 just above the plasmon, is looked for only where the plasmon lies under 5 eV.", "At 633 nm, depending on the polarisation, it reflects 35% across c and 31% along c, a contrast of 4 points.", "Between 0.5 and 5 eV, a small sphere of it in water absorbs with its most prominent peak at 2.40 eV, where its cross-section for each volume is 14 μm² per μm³ and ε is 3.4 + 9.8i for the polarisation that absorbs most. By 5 eV that cross-section has risen further, to 32. The sphere's plasmon needs ε₁ near −3.5 and a small ε₂.", "From 0.3 eV, the lowest energy that is looked at, to 0.51 eV the crystal is hyperbolic: ε₁ is negative for one polarisation and positive for another, and in both larger in size than ε₂. The loss matters least at 0.32 eV, where ε is −54 + 25i across c and 17 + 4.9i along c. Its upper end is set by the negative ε₁, and just beyond it ε is −8.6 + 8.8i across c.", "The remaining notes are on the crystal's structure and ground state.", "The crystal's relaxation began in space group P6_3mc with 14 atoms in the primitive cell, and ended within 0.03 Å of the higher symmetry of space group P6_3/mmc.", "The ground state's moments on uranium are the spins alone, without the orbital moments that spin–orbit coupling brings. The real moments on uranium, and their order, may be quite different, and in many such metals they vanish.", "The magnetic order is undecided, since the lowest states are too close to rank with confidence."]}, "run_times": {"this_property": ["r²SCAN single point with independent-particle optics (14 atoms, 900 k-points, 80 empty bands, spin-polarised): 19 min on 16 vCPUs (AMD EPYC)."]}}